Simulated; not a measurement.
{"formula": "Na2HfTe3O12", "space_group": "R-3m", "property": "refractive index and optical absorption", "method": {"name": "r²SCAN by independent particles, moved to HSE06's gap, without excitons, local fields, phonons or spin–orbit coupling", "program": "dft", "known_error": "In our tests on 54 crystals with direct gaps over 1.2 eV, it missed the refractive index measured below the gap by 3% on average, while Abbe numbers were about a quarter too high, and absorption near the edge was often only half the measured."}, "notes": ["If p, d or f levels of Te form a band edge, spin–orbit coupling mixes them, which can brighten a weak or forbidden transition, though not one that parity forbids, and can shrink the spread between polarisations.", "The onsets share the error of HSE06's gap. In our tests on 150 semiconductors to which it gave 1 to 4 eV, HSE06 missed the measured gap by 0.3 eV on average, and was up to about 1 eV too narrow in ionic ones.", "The remaining notes are on the crystal's structure and ground state.", "The gap in r²SCAN is typically 20 to 30% too narrow, by our tests."], "values": {"refractive_index_at_long_wavelengths": 1.77, "electronic_permittivity": 3.12, "refractive_index_at_589_nm": 1.8, "refractive_index_at_589_nm_by_polarisation": {"across c": 1.78, "along c": 1.84}, "birefringence_at_long_wavelengths": 0.054, "birefringence_at_589_nm": 0.06, "abbe_number": 31, "onset_of_direct_absorption_at_1_per_μm_eV": 4.24, "onset_above_band_gap_eV": 0.76, "onset_of_direct_absorption_at_10_per_μm_eV": 4.74, "direct_absorption_at_589_nm_per_μm": 0, "efficiency_of_an_ideal_solar_cell_0.5_μm_thick_by_direct_absorption_percent": 0.0}, "structure": {"cell": {"a": 7.215, "c": 18.122}, "sites": [["Na", "6c", 0, 0, 0.3083], ["Hf", "3a", 0, 0, 0], ["Te", "9d", 0.5, 0, 0.5], ["O", "18h", 0.1281, 0.8719, 0.1909], ["O", "18h", 0.1351, 0.8649, 0.9346]], "relaxed_in": "r²SCAN", "starting_structure": "a calculated one from the Alexandria database"}, "ground_state": {"method": "r²SCAN", "program": "dft", "energy_above_hull_meV_per_atom": 29, "magnetic_order": "none"}, "notes_on_the_results": {"notes": ["Every transition is moved up by 1.04 eV, which makes the least direct gap 3.86 eV, as in HSE06. The band gap in HSE06 is 3.47 eV, and without phonons nothing is absorbed between the two.", "The transition across r²SCAN's least direct gap, at Γ, is forbidden or nearly so: its Kane energy 2|p|²/m is under 0.01 eV. The first transition at that point whose mean Kane energy is 1 eV or more lies 0.36 eV higher.", "Direct absorption that is under 1 per μm, but can still matter in a thick piece, begins at the least direct gap of 3.86 eV.", "Some polarisation reaches 1 per μm at 4.21 eV, and at 4.39 eV all of them do, a spread of 0.17 eV. By axis, it is first reached at 4.21 eV across c and 4.39 eV along c.", "Up to 11 eV, the mean ε₂, smoothed by 0.1 eV, has peaks of 1.8 at 6.5 eV, 2.5 at 8.5 eV and 4.1 at 10.3 eV."]}, "run_times": {"this_property": ["HSE06 single point with band energies (18 atoms, 50 k-points, bands at 3 k-points): 55 s on 16 vCPUs (Intel Xeon).", "r²SCAN single point with independent-particle optics (18 atoms, 4×4×4 k-mesh, 145 bands, k·p interpolation between the k-points): 87 s on 4 vCPUs (Intel Xeon).", "r²SCAN single point with independent-particle optics (18 atoms, 4×4×4 k-mesh, 1 k-point for the optics, 35 empty bands): 30 s on 4 vCPUs (Intel Xeon).", "Together these used 22 vCPU-minutes."]}}